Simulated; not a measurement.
{"formula": "MgVFe4", "space_group": "F-43m", "property": "electric field gradients and quadrupole couplings", "method": {"name": "r²SCAN", "program": "dft", "known_error": "In our tests on 74 crystals, none a known magnet or with a U, 83 quadrupole couplings lay typically 10% from the measured ones, but small ones can be far off, and in four salts with nearly degenerate d orbitals Fe's Mössbauer splittings were mostly 1.6 to 3 times too large."}, "notes": ["The gradients are for atoms at rest. Vzz is the tensor's principal value of largest size.", "The gradients are those of the magnetic state, whose order, uneven filling of the orbitals or slight distortion can give a site a gradient or an asymmetry that the structure's symmetry forbids. Where it makes a site's atoms differ, the largest is given.", "The remaining notes are on the crystal's structure and ground state.", "r²SCAN puts the magnetic metals Cr, Fe and Co too low in energy beside many of their compounds, so one that has been made can seem unstable, most of all where that element is among its competing phases.", "r²SCAN can give a metal moments that are too large, or that the real one lacks, and can choose the wrong order."], "structure": {"cell": {"a": 6.852}, "sites": [["Mg", "4a", 0, 0, 0], ["V", "4c", 0.25, 0.25, 0.25], ["Fe", "16e", 0.6258, 0.6258, 0.6258]], "relaxed_in": "r²SCAN", "starting_structure": "a calculated one from the Alexandria database"}, "values": {"sites": {"Mg": {"Vzz_1e21_V_per_m2": 0.0}, "V": {"Vzz_1e21_V_per_m2": 0.0}, "Fe": {"Vzz_1e21_V_per_m2": -10.2, "asymmetry": 0.0, "Vzz_axis": "along ⟨111⟩"}}}, "ground_state": {"method": "r²SCAN", "program": "dft", "energy_above_hull_meV_per_atom": 116, "magnetic_order": "ferrimagnetic"}, "notes_on_the_results": {"notes": ["Among the atoms of Fe, Vzz lies along 4 different directions.", "By Löwdin's projections, Fe's d orbitals hold 6.84 electrons, and dxy + dx²−y² − (dxz + dyz)/2 − dz² is −0.20, with z along the axis of Vzz. These counts move charge from anions to cations, so they compare only between sites with like neighbours, and to about 0.03 electron. A positive imbalance makes Vzz more positive, but uneven p orbitals, which aren't counted, often outweigh it."]}, "run_times": {"this_property": ["r²SCAN single point with electric field gradients (6 atoms, 17×17×17 k-mesh, spin-polarised): 31 s on 16 vCPUs (AMD EPYC).", "r²SCAN single point with electric field gradients (6 atoms, 13×13×13 k-mesh, spin-polarised): 49 s on 4 vCPUs (AMD EPYC).", "r²SCAN single point (6 atoms, 10×10×10 k-mesh, spin-polarised): 33 s on 4 vCPUs (AMD EPYC).", "Together these used 14 vCPU-minutes."]}}